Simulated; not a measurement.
{"formula": "IrInSb", "space_group": "F-43m", "property": "orbital make-up of the electronic states", "method": {"name": "r²SCAN, with Löwdin's projections of the states", "program": "our DFT code", "known_error": "In our tests on 61 crystals, our DFT code and VASP agreed within 0.05 eV on a centre and 1 point on a share nine times in ten, but another choice of orbitals often changes a share by 10 to 60% of itself, and typically moves a centre by 0.1 eV, or by 0.3 for an early metal's d and 0.7 for a metal's p."}, "notes": ["Our DFT code projects the states on free atoms' orbitals, made orthogonal by Löwdin's method, and our own script averages over energy, so counts and shares are approximate.", "A shell's centre is the mean energy of the middle 80% of its filled states, over all its element's atoms, and its marks are the means around their 10% and 90% points. Its count includes its share of the bonds, so a formally empty shell has one too.", "Energies are from the Fermi level, and states are counted down to −12 eV, or −17 for In 5s, In 5p, Sb 5s and Sb 5p. A shell may have gaps between its marks, so its centre is a mean and needn't be a level. Weight in a distant band can pull a mark far out, and the centre too.", "Densities of states are of both spins, and are converged to about 5%, except beside narrow peaks and in dips. Those at the Fermi level are averaged over about 0.1 eV, so beside a steep edge they take in its tail.", "The rest of the states lies in shells that aren't named, such as most elements' outer s, or in no orbital, as between the atoms. Most metals' empty p shells aren't projected on, so their neighbours' counts and shares take in part of that weight.", "These states are calculated without spin–orbit coupling, which would split In 5p, Ir 5d and Sb 5p."], "structure": {"cell": {"a": 6.37}, "sites": [["Ir", "4a", 0, 0, 0], ["In", "4c", 0.25, 0.25, 0.25], ["Sb", "4d", 0.75, 0.75, 0.75]], "relaxed_in": "r²SCAN", "starting_structure": "a calculated one from the Alexandria database"}, "values": {"filled_shells": {"Ir 5d": {"electrons_per_atom": 8.3, "centre_eV": -2.58, "lower_mark_eV": -4.8, "upper_mark_eV": -0.9}, "In 5s": {"electrons_per_atom": 1.2, "centre_eV": -5.97, "lower_mark_eV": -9.1, "upper_mark_eV": -2.1}, "In 5p": {"electrons_per_atom": 1.9, "centre_eV": null, "lower_mark_eV": null, "upper_mark_eV": -0.6}, "Sb 5s": {"electrons_per_atom": 1.5, "centre_eV": -9.87, "lower_mark_eV": -11.5, "upper_mark_eV": -3.9}, "Sb 5p": {"electrons_per_atom": 3.1, "centre_eV": -4.08, "lower_mark_eV": -6.9, "upper_mark_eV": -0.7}}, "states_at_the_fermi_level_per_eV_per_atom": 0.44, "mean_states_per_eV_per_atom_in_ranges_from_the_fermi_level": {"−1.5 to 0 eV": 0.64, "−0.3 to 0 eV": 0.52, "0 to 0.3 eV": 0.37, "0 to 1.5 eV": 0.27}, "shares_at_the_fermi_level_percent": {"Ir 5d": 34, "Sb 5p": 30, "In 5p": 19, "In 5s": 5, "Sb 5s": 4, "the rest": 7}, "states_at_the_fermi_level_per_eV_per_atom_of_its_element": {"Ir 5d": 0.45, "In 5s": 0.067, "In 5p": 0.26, "Sb 5s": 0.055, "Sb 5p": 0.39}}, "ground_state": {"method": "r²SCAN", "program": "our DFT code", "energy_above_hull_meV_per_atom": 84, "magnetic_order": "none"}, "notes_on_the_results": {"notes": ["Part of In 5p lies far down, among the s bands, which pull its lower mark down to −10.6 eV, and can pull its centre too, which comes out at −4.16 eV, so neither is given as a value.", "Within 1.5 eV of the Fermi level the density of states, per eV and atom and averaged over about 0.1 eV, is highest (0.82) at −0.75 eV. It stays above half of that from −2.78 to +0.08 eV, which reaches beyond those 1.5 eV. Within 1.5 eV of the Fermi level it is lowest (0.17) at +0.80 eV."]}, "run_times": {"this_property": ["Our DFT code, r²SCAN single point with density of states (3 atoms, 10×10×10 k-mesh, 18×18×18 k-mesh for the density of states): 13 s on 4 vCPUs (Intel Xeon)."]}}